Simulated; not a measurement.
{"title": "P in place of As, by its depth in GaAs(110), strained by +3.0% in its plane", "sort": "surface segregation", "process": "epitaxy on GaAs from the vapour, or its doping, pretreatment or contamination", "equation": "P (deep) + As (shallow) → P (shallow) + As (deep)", "surface": "GaAs(110), strained by +3.0% in its plane: unreconstructed, and the face of cleavage rather than the usual one of growth. It is clean.", "series": [{"series": "surface segregation, as the strain changes (dopant: P; its sublattice: anion sites; crystal: GaAs; face: (110); cover: none)", "what_changes": "the strain", "here": "strained by +3.0% in its plane"}, {"series": "surface segregation, as the face changes (dopant: P; its sublattice: anion sites; crystal: GaAs; cover: none; strain: strained by +3.0% in its plane)", "what_changes": "the face", "here": "(110)"}, {"series": "surface segregation, as the dopant changes (its sublattice: anion sites; crystal: GaAs; face: (110); cover: none; strain: strained by +3.0% in its plane)", "what_changes": "the dopant", "here": "P"}], "method": {"slab": "The slab has 9 atomic layers, and was built, before its strain, at the bulk's r²SCAN+rVV10 lattice constants. Its lowest layer is held, as is the underside's ending of H. The top's reconstruction and cover were chosen, and weren't tested against others. The dopant was relaxed from the lattice's sites. No other form, such as an interstitial, was searched for. For this record DFT relaxed all but the 24 held atoms of the slab's 120 (Ga₅₄As₅₃PH₁₂), in a periodic cell of 12.34 by 11.63 Å at 90° (1.44 nm²) that is 30 Å high.", "dft": "Plane-wave PAW DFT in our DFT code, with a cutoff of 510 eV (around which the plane waves fade out), a 2×2 mesh of k-points shifted from Γ by 0.5 and 0.5 of a step, Gaussian smearing of 0.02 eV and a dipole correction. Structures were converged on r²SCAN+rVV10's own forces, to 0.03 eV/Å unless a doubt says otherwise, by our optimiser, in which a learned potential only chooses the next point. Each energy is then a single point with a search for lower electronic states, magnetic ones included. The values in HSE06-D3(BJ), rev-vdW-DF2, RPBE and ωB97M-V are such single points on r²SCAN+rVV10's structures, and not those methods' own minima or saddles. RPBE has no dispersion term, so can put a state that dispersion binds, as it does a large adsorbed molecule, far too high.", "search": "Each slab was relaxed by DFT from the built lattice, with no search for rebuilt forms, so a lower form may exist."}, "known_errors": ["This sort of step missed our check against measurements. Against 6 measured segregation enthalpies on Si(001) and Ge(001), r²SCAN+rVV10 was off by 0.29 eV on average (53% of their mean size), and too low in 4. On the same structures the error was 0.30 eV (53%) in HSE06-D3(BJ), 0.26 eV (47%) in rev-vdW-DF2, 0.28 eV (51%) in RPBE. Of 9 differences over 0.3 eV between those cases, r²SCAN+rVV10 had the right sign in 8, and was off by 0.39 eV (72%) on average. The references are all one laboratory's, from growth that may not have reached equilibrium, and no compound was checked.", "On our structures, mostly of non-metals, VASP's single points repeated 133 of r²SCAN+rVV10's barriers to 0.008 eV on average (1% of their mean size), and 159 reaction energies to 0.012 eV (1%). A finer k-mesh moved such values by under 0.01 eV on average (under 1%), and by 0.17 eV at most.", "Segregation energies can depend more on the k-mesh than that average, where the dopant gives a carrier. A dopant can also give its carrier to the surface's own states, and its energy then needn't have levelled off by the deep reference's layer.", "Energies are electronic ones, extrapolated to no smearing, with no zero-point, thermal or entropy terms and no spin–orbit coupling. They hold for this slab and coverage, and the slab's size wasn't varied for this case."], "values": [{"quantity": "segregation energy to the top atomic layer", "definition": "The neutral slab's energy with the P atom there, less that with it in the sixth atomic layer, so it's negative where the shallower site is favoured. There is one P atom to 144 Å² of the face, so neither state is the dilute bulk's.", "eV": {"r²SCAN+rVV10": 0.14, "HSE06-D3(BJ)": 0.12, "rev-vdW-DF2": 0.18, "RPBE": 0.18, "ωB97M-V": 0.13}, "agreement": "The slab's 4 methods with dispersion agree on the sign, and span 0.06 eV, or 43% of r²SCAN+rVV10's value. RPBE, without dispersion, has the same sign as r²SCAN+rVV10."}, {"quantity": "segregation energy to the second atomic layer", "definition": "As for the value before, at this site.", "eV": {"r²SCAN+rVV10": -0.01, "HSE06-D3(BJ)": -0.03, "rev-vdW-DF2": 0.0, "RPBE": -0.01, "ωB97M-V": -0.02}, "agreement": "The slab's 4 methods with dispersion span 0.03 eV."}, {"quantity": "segregation energy to the third atomic layer", "definition": "As for the value before, at this site.", "eV": {"r²SCAN+rVV10": 0.02, "HSE06-D3(BJ)": 0.02, "rev-vdW-DF2": 0.02, "RPBE": 0.03, "ωB97M-V": 0.02}, "agreement": "The slab's 4 methods with dispersion agree on the sign, and span 0.00 eV."}, {"quantity": "segregation energy to the fourth atomic layer", "definition": "As for the value before, at this site.", "eV": {"r²SCAN+rVV10": 0.0, "HSE06-D3(BJ)": 0.0, "rev-vdW-DF2": 0.0, "RPBE": 0.0, "ωB97M-V": 0.0}, "agreement": "The slab's 4 methods with dispersion span 0.00 eV."}], "states": {"about": "All of these are r²SCAN+rVV10's, unless a key names another method. An atom's number is its place in the cell, and a bonded neighbour is any atom within about 1.3 times the sum of the covalent radii, which at a saddle can be a mere contact. A slab's gap and edges are those of the whole thin slab at its k-points, surface states and underside included, so they aren't the material's own. Those points omit Γ, so they can overstate even the slab's gap, and serve only to compare states. The dipole is the whole cell's, and is positive where its positive end is on top.", "each": [{"state": "P in the top atomic layer", "formula": "Ga₅₄As₅₃PH₁₂", "forms_relaxed_by_dft": 1, "bonded_neighbours_Å": {"P2": "Ga4 2.36, Ga5 2.36, Ga14 2.37"}, "bader_charges_e": {"P2": -0.8}, "gap_eV": {"r²SCAN+rVV10": 1.61, "HSE06-D3(BJ)": 1.98}, "band_edges_from_the_vacuum_eV": {"r²SCAN+rVV10": {"highest_filled": -5.45, "lowest_empty": -3.84}, "HSE06-D3(BJ)": {"highest_filled": -5.61, "lowest_empty": -3.63}}, "dipole_e_Å": -0.17, "positions_Å": "P2 4.11 1.29 23.06; Ga4 2.10 2.40 22.51; Ga5 6.13 2.40 22.51; Ga14 4.11 -0.06 21.11"}, {"state": "P in the second atomic layer", "formula": "Ga₅₄As₅₃PH₁₂", "forms_relaxed_by_dft": 1, "bonded_neighbours_Å": {"P17": "Ga5 2.35, Ga29 2.42, Ga21 2.43, Ga20 2.43"}, "bader_charges_e": {"P17": -0.9}, "gap_eV": {"r²SCAN+rVV10": 1.63, "HSE06-D3(BJ)": 2.0}, "band_edges_from_the_vacuum_eV": {"r²SCAN+rVV10": {"highest_filled": -5.46, "lowest_empty": -3.83}, "HSE06-D3(BJ)": {"highest_filled": -5.62, "lowest_empty": -3.62}}, "dipole_e_Å": -0.17, "positions_Å": "Ga5 6.17 2.49 22.45; P17 6.17 4.33 20.99; Ga20 4.17 5.71 21.08; Ga21 8.17 5.71 21.08; Ga29 6.17 2.85 19.07"}, {"state": "P in the third atomic layer", "formula": "Ga₅₄As₅₃PH₁₂", "forms_relaxed_by_dft": 1, "bonded_neighbours_Å": {"P26": "Ga38 2.39, Ga14 2.42, Ga29 2.44, Ga28 2.44"}, "bader_charges_e": {"P26": -0.89}, "gap_eV": {"r²SCAN+rVV10": 1.63, "HSE06-D3(BJ)": 2.0}, "band_edges_from_the_vacuum_eV": {"r²SCAN+rVV10": {"highest_filled": -5.45, "lowest_empty": -3.82}, "HSE06-D3(BJ)": {"highest_filled": -5.61, "lowest_empty": -3.62}}, "dipole_e_Å": -0.16, "positions_Å": "Ga14 4.11 -0.02 21.02; P26 4.11 1.39 19.06; Ga28 2.11 2.78 19.04; Ga29 6.12 2.78 19.04; Ga38 4.11 -0.05 17.14"}, {"state": "P in the fourth atomic layer", "formula": "Ga₅₄As₅₃PH₁₂", "forms_relaxed_by_dft": 1, "bonded_neighbours_Å": {"P41": "Ga29 2.39, Ga53 2.39, Ga44 2.44, Ga45 2.44"}, "bader_charges_e": {"P41": -0.89}, "gap_eV": {"r²SCAN+rVV10": 1.63, "HSE06-D3(BJ)": 2.0}, "band_edges_from_the_vacuum_eV": {"r²SCAN+rVV10": {"highest_filled": -5.45, "lowest_empty": -3.82}, "HSE06-D3(BJ)": {"highest_filled": -5.61, "lowest_empty": -3.62}}, "dipole_e_Å": -0.16, "positions_Å": "Ga29 6.17 2.86 18.98; P41 6.17 4.30 17.08; Ga44 4.17 5.69 17.09; Ga45 8.17 5.69 17.09; Ga53 6.17 2.85 15.17"}, {"state": "P in the sixth atomic layer", "formula": "Ga₅₄As₅₃PH₁₂", "forms_relaxed_by_dft": 1, "bonded_neighbours_Å": {"P65": "Ga77 2.39, Ga53 2.39, Ga68 2.44, Ga69 2.44"}, "bader_charges_e": {"P65": -0.89}, "gap_eV": {"r²SCAN+rVV10": 1.63, "HSE06-D3(BJ)": 1.99}, "band_edges_from_the_vacuum_eV": {"r²SCAN+rVV10": {"highest_filled": -5.45, "lowest_empty": -3.82}, "HSE06-D3(BJ)": {"highest_filled": -5.61, "lowest_empty": -3.62}}, "dipole_e_Å": -0.16, "positions_Å": "Ga53 6.17 2.85 15.06; P65 6.17 4.29 13.15; Ga68 4.17 5.68 13.14; Ga69 8.17 5.68 13.14; Ga77 6.17 2.85 11.24"}]}, "run_times": ["r²SCAN+rVV10 relaxation in our DFT code, with the learned potential PET-MAD choosing the steps, 5 runs (120 atoms): 238 to 484 s each on 16 vCPUs (AMD EPYC, Intel Xeon).", "r²SCAN+rVV10 single point in our DFT code, with a search for lower electronic states, 5 runs (120 atoms): 267 to 1,107 s each on 16 vCPUs (AMD EPYC, Intel Xeon).", "rev-vdW-DF2 single point in our DFT code, with a search for lower electronic states, 5 runs (120 atoms): 192 to 403 s each on 16 vCPUs (AMD EPYC, Intel Xeon).", "RPBE single point in our DFT code, with a search for lower electronic states, 5 runs (120 atoms): 153 to 509 s each on 16 vCPUs (AMD EPYC, Intel Xeon).", "HSE06-D3(BJ) single point in our DFT code, with a search for lower electronic states, 5 runs (120 atoms): 38 to 44 s each on one H100.", "ωB97M-V single point in our DFT code, with a search for lower electronic states, 5 runs (120 atoms): 100 to 109 s each on one H100."]}